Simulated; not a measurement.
{"formula": "TlZnAsO4", "space_group": "P2_1", "property": "refractive index and optical absorption", "method": {"name": "r²SCAN by independent particles, moved to HSE06's gap, without excitons, local fields, phonons or spin–orbit coupling", "program": "dft", "known_error": "In our tests on 54 crystals with direct gaps over 1.2 eV, it missed the refractive index measured below the gap by 3% on average, while Abbe numbers were about a quarter too high, and absorption near the edge was often only half the measured."}, "notes": ["If p, d or f levels of Tl form a band edge, spin–orbit coupling mixes them, which can brighten a weak or forbidden transition, though not one that parity forbids.", "Coordinates of k are in the reciprocal axes of the conventional cell.", "The remaining notes are on the crystal's structure and ground state.", "The gap in r²SCAN is typically 20 to 30% too narrow, by our tests.", "With spin–orbit coupling a gap in r²SCAN is usually too narrow, so it needn't be nearer the real one than the gap without."], "caution": "Some of these results are doubtful; see the notes after them.", "values": {"refractive_index_at_long_wavelengths": 1.88, "electronic_permittivity": 3.53, "refractive_index_at_589_nm": 1.92, "birefringence_at_long_wavelengths": 0.007, "birefringence_at_589_nm": 0.008, "abbe_number": 28, "onset_of_direct_absorption_at_1_per_μm_eV": 4.74, "onset_above_band_gap_eV": 0.12, "onset_of_direct_absorption_at_10_per_μm_eV": 4.91, "direct_absorption_at_589_nm_per_μm": 0, "efficiency_of_an_ideal_solar_cell_0.5_μm_thick_by_direct_absorption_percent": 0.0}, "structure": {"cell": {"a": 8.949, "b": 5.645, "c": 8.924, "beta": 91.25}, "sites": [["Tl", "2a", 0.0023, 0, 0.3243], ["Tl", "2a", 0.4972, 0.9659, 0.1874], ["Zn", "2a", 0.172, 0.9521, 0.9268], ["Zn", "2a", 0.3218, 0.4826, 0.4012], ["As", "2a", 0.19, 0.4561, 0.0647], ["As", "2a", 0.313, 0.9817, 0.6009], ["O", "2a", 0.0209, 0.4902, 0.9776], ["O", "2a", 0.1713, 0.3922, 0.2483], ["O", "2a", 0.1799, 0.8779, 0.716], ["O", "2a", 0.2772, 0.2717, 0.5661], ["O", "2a", 0.2853, 0.2378, 0.9782], ["O", "2a", 0.2854, 0.7117, 0.0415], ["O", "2a", 0.3015, 0.8231, 0.44], ["O", "2a", 0.4821, 0.9533, 0.6875]], "relaxed_in": "r²SCAN", "starting_structure": "a calculated one from the Materials Project"}, "ground_state": {"method": "r²SCAN", "program": "dft", "energy_above_hull_meV_per_atom": 0, "magnetic_order": "none"}, "notes_on_the_results": {"notes": ["Every transition is moved up by 0.81 eV, which makes the least direct gap 4.72 eV, as in HSE06. The band gap in HSE06 is 4.61 eV, and without phonons nothing is absorbed between the two.", "The transition across r²SCAN's least direct gap, at a point near k = (0.01, 0.46, −0.49), is weak: its Kane energy 2|p|²/m is 0.82 eV, as a mean over polarisations. That is summed over the 2 transitions within about 0.03 eV of the lowest. The first transition at that point whose mean Kane energy is 1 eV or more lies 0.41 eV higher.", "The polarisations' onsets lie close together: their spread, from where one reaches 1 per μm to where all do, is 0.03 eV.", "Up to 12 eV, the mean ε₂, smoothed, has peaks of 2.7 at 5.4 eV, 3.6 at 6.1 eV, 3.2 at 8.3 eV and 3.1 at 10.8 eV.", "Spin–orbit coupling, which is left out, narrows the least direct gap by 0.13 eV, and may move the onsets by as much.", "The onsets share the error of HSE06's gap. In our tests on crystals other than halides to which it gave 4 to 6 eV, HSE06 missed 14 measured band gaps by 0.4 eV on average, nearly always too narrow, and 28 edges of absorption by as much, either way."]}, "run_times": {"this_property": ["HSE06 single point with band energies (28 atoms, 18 k-points, bands at 9 k-points): 86 s on 16 vCPUs (AMD EPYC).", "r²SCAN single point with independent-particle optics, 2 runs (28 atoms, 48 k-points): 2.6 min (1 k-point for the optics, 52 empty bands) and 26 min (92 empty bands) on 4 vCPUs (Intel Xeon).", "Together these used 2.3 vCPU-hours."]}}